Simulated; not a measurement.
{"formula": "HgBeSe2", "space_group": "I-42d", "property": "point defect", "of": {"defect": "Se on Hg's site"}, "method": {"name": "HSE06 supercell at one k-point, with the atoms held where r²SCAN left them after a search in PBEsol, and corrected for its size", "program": "VASP 6.6.1, with our DFT code for the band gap and the permittivities, and pydefect 0.10.1 for the correction"}, "notes": ["Charges from +4 to −2 were calculated, in a supercell of 48 atoms whose images lie 10.6 Å apart. There, at one mean-value k-point, away from Γ, VASP relaxed 27 defect structures with PBEsol, and then, with r²SCAN, the best at each charge that the defect held. A relaxation stops, often at its first step in the second functional, once it is predicted to gain under 4 meV more in the first or 8 meV in the second, and that gain is counted. One that runs out of steps may have up to 50 meV left. The size correction (after Kumagai and Oba) uses a static permittivity of 14.3 to 17.9 by axis.", "Only the nearest neighbours are listed, so longer bonds may be left out.", "The remaining notes are on the crystal's structure and ground state.", "The gap in r²SCAN is typically 20 to 30% too narrow, by our tests."], "caution": "Some of these results are doubtful; see the notes after them.", "values": {"host_band_gap_eV": 1.86, "stable_charges": [2, 1, 0, -2], "further_charges_may_be_stable": true, "transition_levels": [{"charges": "+2/+1", "above_valence_band_eV": 0.05, "below_conduction_band_eV": 1.81}, {"charges": "+1/0", "above_valence_band_eV": 0.4, "below_conduction_band_eV": 1.46}, {"charges": "0/-2", "above_valence_band_eV": 1.62, "below_conduction_band_eV": 0.24}]}, "structure": {"cell": {"a": 5.743, "c": 10.849}, "sites": [["Hg", "4a", 0, 0, 0], ["Be", "4b", 0, 0, 0.5], ["Se", "8d", 0.3128, 0.25, 0.125]], "relaxed_in": "r²SCAN", "starting_structure": "a calculated one from the Alexandria database"}, "ground_state": {"method": "r²SCAN", "program": "our DFT code", "energy_above_hull_meV_per_atom": 30, "magnetic_order": "none"}, "notes_on_the_results": {"notes": ["VASP then ran HSE06 on five of the defect's structures and on the perfect cell, with the atoms held. Those are the states that were stable in r²SCAN or might become so, and the hybrid hasn't tested any other charge. The valence-band top is the perfect cell's highest level, moved by r²SCAN's step from its k-point to the true top, and the gap of 1.9 eV is HSE06's by our DFT code. These values leave out spin–orbit coupling, which narrows the ground state's gap by 0.08 eV.", "As the Fermi level rises through the gap, the defect's charge goes from +2 to +1, then 0, then −2. (+2/+1) lies 0.05 eV above the valence-band top and 1.81 eV below the conduction-band bottom. (+1/0) lies 0.40 eV above the valence-band top and 1.46 eV below the conduction-band bottom. (0/−2) lies 1.62 eV above the valence-band top and 0.24 eV below the conduction-band bottom. It takes more than one electron at once, but there the charge −1 lies 0.06 eV higher, so near that a negative U isn't shown.", "Counting from the valence-band top, the study from r²SCAN's energies, in the same gap, has (+2/+1) at 0.11 eV; (+1/0) at 0.47 eV; (0/−2) at 1.55 eV.", "At a charge of +2, it has 4 Se at 2.58 to 2.74 Å, where Hg had 4 Se at 2.67 Å. At a charge of +1, with one unpaired electron and 80% of the atoms' spin on two Se, it has 3 Se at 2.49 to 2.75 Å, where Hg had 4 Se at 2.67 Å (of which 1 Se is now 3.08 Å away), and lies 0.5 Å off the site. At a charge of 0, it has 3 Se at 2.45 to 2.71 Å, where Hg had 4 Se at 2.67 Å (of which 1 Se is now 3.39 Å away), and lies 0.8 Å off the site. At a charge of −2, it has 2 Se at 2.47 to 2.68 Å and 1 Hg at 2.68 Å, where Hg had 4 Se at 2.67 Å (of which 2 Se are now 3.50 to 3.58 Å away), and lies 1.4 Å off the site, and one Se atom has moved 0.7 Å away from the defect's site.", "That near the valence-band top, and at so high a charge, (+2/+1) may not lie in the gap at all, given the error of the correction for the cell's size. That near the conduction-band bottom, and at so high a charge, (0/−2) may not lie in the gap at all, given the error of the correction for the cell's size."], "on_the_method": {"known_error": "This sort of defect wasn't checked systematically, but donors' levels deeper than 0.1 eV were 0.3 eV from measured ones on average, and anion vacancies' 0.5 eV."}}, "run_times": {"this_property": ["Our DFT code, r²SCAN single point (8 atoms, 75 k-points): 6 s on 4 vCPUs (AMD EPYC).", "Our DFT code, HSE06 single point with band energies (8 atoms, 75 k-points, bands at 1 k-point): 32 s on 16 vCPUs (AMD EPYC).", "Our DFT code, r²SCAN single point with band energies (8 atoms, 5×5×5 k-mesh, bands at 4 k-points): 8 s on 4 vCPUs (AMD EPYC).", "Our DFT code, r²SCAN DFPT Γ-point phonons, permittivity and Born charges with their ground state (8 atoms, 147 k-points, further k-points of its own for the field's response): 46 s on 16 vCPUs (AMD EPYC).", "pydefect, finite-size charge corrections, 29 runs: 1 to 4 s each on 4 vCPUs, summing to 65 s.", "Its runs, timed or not, include those on the perfect crystal, and the semilocal search for the defect's structures."]}}